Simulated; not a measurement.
{"formula": "YFe2BC", "space_group": "Cmcm", "property": "orbital make-up of the electronic states", "method": {"name": "r²SCAN, with Löwdin's projections of the states", "program": "our DFT code", "known_error": "In our tests on 61 crystals, our DFT code and VASP agreed within 0.05 eV on a centre and 1 point on a share nine times in ten, but another choice of orbitals often changes a share by 10 to 60% of itself, and typically moves a centre by 0.1 eV, or by 0.3 for an early metal's d and 0.7 for a metal's p."}, "notes": ["Our DFT code projects the states on free atoms' orbitals, made orthogonal by Löwdin's method, and our own script averages over energy, so counts and shares are approximate.", "A shell's centre is the mean energy of the middle 80% of its filled states, over all its element's atoms, and its marks are the means around their 10% and 90% points. Its count includes its share of the bonds, so a formally empty shell has one too.", "Energies are from the Fermi level, and states are counted down to −12 eV, or −17 for Y 4d, B 2p and C 2p. A shell may have gaps between its marks, so its centre is a mean and needn't be a level. Weight in a distant band can pull a mark far out, and the centre too.", "Densities of states are of both spins, and are converged to about 5%, except beside narrow peaks and in dips. Those at the Fermi level are averaged over about 0.1 eV, so beside a steep edge they take in its tail.", "The rest of the states lies in shells that aren't named, such as most elements' outer s, or in no orbital, as between the atoms. Most metals' empty p shells aren't projected on, so their neighbours' counts and shares take in part of that weight.", "The d shell of Y is wide enough to take in part of the neighbours' states, so its weight in the filled states and at the Fermi level can be too high.", "The remaining notes are on the crystal's structure and ground state.", "r²SCAN puts the magnetic metals Cr, Fe and Co too low in energy beside many of their compounds, so one that has been made can seem unstable, most of all where that element is among its competing phases.", "r²SCAN can give a metal moments that are too large, or that the real one lacks, and can choose the wrong order."], "values": {"filled_shells": {"Y 4d": {"electrons_per_atom": 2.1, "centre_eV": null, "lower_mark_eV": null, "upper_mark_eV": -0.7}, "Fe 3d": {"electrons_per_atom": 6.6, "centre_eV": -2.73, "lower_mark_eV": -4.8, "upper_mark_eV": -0.9}, "B 2p": {"electrons_per_atom": 2.7, "centre_eV": -3.25, "lower_mark_eV": -5.2, "upper_mark_eV": -1.1}, "C 2p": {"electrons_per_atom": 3.3, "centre_eV": -3.33, "lower_mark_eV": -5.0, "upper_mark_eV": -1.0}}, "states_at_the_fermi_level_per_eV_per_atom": 0.29, "mean_states_per_eV_per_atom_in_ranges_from_the_fermi_level": {"−1.5 to 0 eV": 0.67, "−0.3 to 0 eV": 0.4, "0 to 0.3 eV": 0.36, "0 to 1.5 eV": 0.53}, "shares_at_the_fermi_level_percent": {"Fe 3d": 57, "Y 4d": 15, "B 2p": 13, "C 2p": 9, "the rest": 7}, "states_at_the_fermi_level_per_eV_per_atom_of_its_element": {"Y 4d": 0.22, "Fe 3d": 0.41, "B 2p": 0.18, "C 2p": 0.13}}, "structure": {"cell": {"a": 3.454, "b": 10.21, "c": 6.761}, "sites": [["Y", "4c", 0, 0.4565, 0.25], ["Fe", "8f", 0, 0.1754, 0.0627], ["B", "4c", 0, 0.732, 0.25], ["C", "4a", 0, 0, 0]], "relaxed_in": "r²SCAN", "starting_structure": "a calculated one from the Alexandria database"}, "ground_state": {"method": "r²SCAN", "program": "our DFT code", "energy_above_hull_meV_per_atom": 101, "magnetic_order": "antiferromagnetic"}, "notes_on_the_results": {"notes": ["Part of Y 4d lies far down, among the s bands, which pull its lower mark down to −9.7 eV, and can pull its centre too, which comes out at −3.47 eV, so neither is given as a value.", "Within 1.5 eV of the Fermi level the density of states, per eV and atom and averaged over about 0.1 eV, is highest (1.23) at −1.35 eV. Within 1.5 eV of the Fermi level it is lowest (0.29) at the Fermi level."]}, "run_times": {"this_property": ["Our DFT code, r²SCAN single point with density of states (20 atoms, 240 k-points, 1,330-point k-mesh for the density of states, spin-polarised): 1.9 min on 16 vCPUs (AMD EPYC)."]}}